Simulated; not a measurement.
{"formula": "Sr4Hf3O10", "space_group": "I4/mmm", "property": "effective masses", "method": {"name": "r²SCAN without spin–orbit coupling or phonons, as the bare bands' conductivity masses, averaged over each edge's carriers at 300 K", "program": "The DFT code and BoltzTraP2 26.3.1", "known_error": "In our tests against HSE06 with spin–orbit coupling, r²SCAN's mean masses were 8% off for the electrons of 12 semiconductors and 13% off for the holes of nine, which were mostly too light."}, "notes": ["A carrier's mass is the harmonic mean over directions.", "The distance to the next band is the least at one k-point, among the states within 0.1 eV of the edge.", "Coordinates of k are in the reciprocal axes of the conventional cell.", "The remaining notes are on the crystal's structure and ground state.", "The gap in r²SCAN is typically 20 to 30% too narrow, by our tests."], "caution": "The crystal's structure or ground state is in some doubt; see the notes after the results.", "structure": {"cell": {"a": 4.112, "c": 29.123}, "sites": [["Sr", "4e", 0, 0, 0.2957], ["Sr", "4e", 0, 0, 0.4303], ["Hf", "2a", 0, 0, 0], ["Hf", "4e", 0, 0, 0.1424], ["O", "4c", 0, 0.5, 0], ["O", "4e", 0, 0, 0.0708], ["O", "4e", 0, 0, 0.2132], ["O", "8g", 0, 0.5, 0.1409]], "relaxed_in": "r²SCAN", "starting_structure": "a calculated one from the Materials Cloud three-dimensional crystals database, as copied in the data set Massive Atomic Diversity"}, "values": {"electron_mass_mₑ": 0.54, "electron_masses_by_direction_mₑ": {"in the ab plane": 0.36, "along c": 24}, "electron_density_of_states_mass_mₑ": 0.87, "effective_density_of_conduction_states_at_300_K_per_cm3": 2e+19, "conduction_bottom_at": "Γ", "distance_to_the_next_conduction_band_eV": 0.07, "hole_mass_mₑ": 2.5, "hole_masses_by_direction_mₑ": {"in the ab plane": 3.0, "along c": 1.8}, "hole_density_of_states_mass_mₑ": 3.5, "effective_density_of_valence_states_at_300_K_per_cm3": 1.6e+20, "valence_top_at": "zone-boundary point k = (0.5, 0.5, 0)", "distance_to_the_next_valence_band_eV": 0.0}, "ground_state": {"method": "r²SCAN", "program": "dft", "energy_above_hull_meV_per_atom": 30, "magnetic_order": "none"}, "notes_on_the_results": {"notes": ["The remaining notes are on the crystal's structure and ground state.", "Another structure of this formula, one from the Materials Project in space group Cmce, lies 20 meV per atom below the crystal."]}, "run_times": {"this_property": ["r²SCAN single point with band energies (17 atoms, 49 k-points, bands at 30 k-points): 16 s on 4 vCPUs (AMD EPYC).", "r²SCAN single point with band energies, 5 runs (17 atoms, 49 k-points): from 18 s (bands at 184 k-points) to 38 s (bands at 320 k-points) on 16 vCPUs, summing to 2.4 min.", "BoltzTraP2, band interpolation and Boltzmann transport (17 atoms, 12 bands, 511 irreducible k-points): 15 s on 4 vCPUs (AMD EPYC).", "Together these used 41 vCPU-minutes."]}}